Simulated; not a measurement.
{"material": "amorphous Si₀.₅Y₀.₅O₁.₅N₀.₁₇ on 4H-SiC", "family": "amorphous insulators on GaN and silicon carbide", "design": {"channel": "4H-SiC", "host": "Si", "guest": "Y", "share": 0.5, "nitrogen": 0.1}, "what": "one cell of amorphous Si₀.₅Y₀.₅O₁.₅N₀.₁₇", "formula": "Y21N7O63Si21", "method": "Quenched from the melt with the learned potential PET-MAD, which also gave the vibrations, and relaxed with its cell in r²SCAN (our DFT code). The gap with vibrations is from one snapshot, so its difference from the gap at rest is noisy. A gap is at Γ. It passes over one filled level for every 20 anions, and up to as many empty ones that are spread over fewer than ten atoms. The optical permittivity is from r²SCAN in VASP.", "check_against_measurements": {"summary": "Barriers for holes were compared with 18 photoemission values from three groups, mostly of simple oxides on GaN. A change of insulator within one group's values was 0.63 eV off, against 1.03 eV for predicting no change, but among the metal oxides alone it was hardly better than predicting no change. Barriers for electrons failed the same check (1.6 eV off, no better than no change), and oxynitrides, the interface's own dipole and the other properties are unchecked.", "properties": {"barrier for holes": {"bar": "missed, with an error in a change of 0.63 eV, where 0.5 was allowed and predicting no change gives 1.03", "least_change_taken_as_resolved": "0.65 eV"}}, "failed": {"barrier for electrons": "an error in a change of 1.63 eV, against a bar of 0.50 and 1.60 for predicting no change"}}, "known_limit": "Against 12 measured cases on GaN and SiC, ten of this method's conduction edges were within about 0.8 eV, as often high as low. MgO's was about 3 eV too low, and that of an oxide of Al and Ti 1.5 eV too high. So a change in the barrier for electrons between insulators was no better than predicting none.", "caveats": ["By our own rule, a cell is partly crystallised if its cations' strongest Bragg peak is over half a perfect crystal's. Glassy ones have 0.15 to 0.4 of it, and some lie between.", "The hybrid's gaps of these glasses can miss those of real films by about 2 eV either way. Silica's is 9.9 eV against a measured 8.9 (Afanas'ev and Stesmans, 2000), and MgO's barriers on GaN are 2.3 eV for holes and 0.1 for electrons, against a measured 1.2 and 2.8 (Supardan and colleagues, 2019)."], "quench_ps": 14.4, "partly_crystallised": false, "density_g_cm3": 3.844, "optical_permittivity_zz": 3.15, "gap_ev": {"r2scan": 4.476, "hse06": 5.433, "dielectric_dependent_pbe0": 6.781, "dielectric_dependent_pbe0_with_vibrations": 6.598}, "cations": {"Si": {"anions_around": 4.0, "median_bond_angstrom": 1.649}, "Y": {"anions_around": 6.714, "median_bond_angstrom": 2.344}}, "largest_force_left_ev_angstrom": 0.023, "structure_from_learned_potential": {"lattice_angstrom": [[11.573, 0.0, 0.0], [0.0, 11.573, 0.0], [0.0, 0.0, 11.573]], "sites_fractional": [["N", 0.7861, 0.7169, 0.688], ["O", 0.5415, 0.6908, 0.1894], ["Y", 0.0485, 0.4789, 0.7214], ["Y", 0.8226, 0.8488, 0.1441], ["Si", 0.2855, 0.3801, 0.6948], ["O", 0.0292, 0.3649, 0.8792], ["O", 0.3849, 0.7092, 0.8547], ["Si", 0.6388, 0.666, 0.2898], ["Si", 0.6996, 0.4892, 0.4445], ["O", 0.1884, 0.717, 0.5231], ["Si", 0.675, 0.1793, 0.8228], ["O", 0.6177, 0.4392, 0.551], ["O", 0.115, 0.6108, 0.9193], ["Si", 0.8163, 0.2521, 0.3537], ["Si", 0.4098, 0.9862, 0.6267], ["Si", 0.5927, 0.95, 0.9388], ["Y", 0.7768, 0.9242, 0.7018], ["O", 0.4384, 0.2421, 0.4139], ["Si", 0.8641, 0.6615, 0.5804], ["O", 0.6055, 0.0931, 0.9121], ["O", 0.3089, 0.0284, 0.718], ["O", 0.7771, 0.606, 0.4785], ["Y", 0.9738, 0.5396, 0.0354], ["Y", 0.9326, 0.226, 0.7887], ["O", 0.1159, 0.8938, 0.6467], ["O", 0.7439, 0.9016, 0.515], ["O", 0.084, 0.1865, 0.0633], ["Si", 0.4097, 0.6463, 0.1951], ["O", 0.7001, 0.1808, 0.405], ["O", 0.9553, 0.7712, 0.5325], ["O", 0.3313, 0.7175, 0.1048], ["O", 0.3573, 0.6243, 0.3239], ["O", 0.3489, 0.9759, 0.4987], ["O", 0.4101, 0.2911, 0.1874], ["Y", 0.7359, 0.4345, 0.1764], ["Y", 0.7551, 0.1251, 0.0747], ["Y", 0.9582, 0.5763, 0.359], ["O", 0.6052, 0.7667, 0.3889], ["O", 0.2267, 0.2796, 0.3147], ["O", 0.9625, 0.5622, 0.5675], ["O", 0.3617, 0.381, 0.9785], ["Si", 0.6478, 0.08, 0.31], ["O", 0.0695, 0.4278, 0.3647], ["O", 0.2587, 0.0056, 0.9892], ["N", 0.6269, 0.5256, 0.3272], ["O", 0.3952, 0.5128, 0.1418], ["Y", 0.3647, 0.7427, 0.4764], ["Y", 0.5511, 0.2363, 0.561], ["O", 0.9379, 0.9185, 0.8015], ["O", 0.609, 0.2794, 0.754], ["Y", 0.91, 0.9705, 0.4254], ["O", 0.6283, 0.8864, 0.8184], ["O", 0.3785, 0.8639, 0.3161], ["O", 0.0674, 0.6919, 0.7217], ["O", 0.1292, 0.8343, 0.8966], ["Si", 0.6604, 0.8957, 0.4034], ["Si", 0.4094, 0.9875, 0.3723], ["N", 0.2673, 0.2549, 0.7648], ["Si", 0.0235, 0.9826, 0.711], ["O", 0.4636, 0.9143, 0.9745], ["N", 0.5533, 0.0008, 0.3935], ["Y", 0.0719, 0.0015, 0.9995], ["O", 0.9367, 0.1884, 0.3955], ["O", 0.9727, 0.8446, 0.2983], ["O", 0.917, 0.6986, 0.8915], ["O", 0.8454, 0.5102, 0.7859], ["O", 0.1919, 0.4101, 0.5938], ["O", 0.4713, 0.6216, 0.5822], ["O", 0.6063, 0.1315, 0.1918], ["O", 0.5161, 0.0723, 0.6326], ["Si", 0.2092, 0.137, 0.7065], ["Y", 0.6793, 0.4383, 0.8818], ["Si", 0.4443, 0.3854, 0.0898], ["Y", 0.219, 0.4872, 0.2718], ["O", 0.6874, 0.6454, 0.8836], ["O", 0.7643, 0.1121, 0.7404], ["Si", 0.3569, 0.2273, 0.3028], ["Y", 0.3108, 0.8867, 0.8516], ["O", 0.7938, 0.3844, 0.4139], ["Si", 0.5091, 0.497, 0.6297], ["O", 0.7654, 0.6906, 0.2397], ["Si", 0.0546, 0.7241, 0.8613], ["O", 0.6843, 0.932, 0.0413], ["O", 0.1385, 0.4312, 0.1067], ["O", 0.4308, 0.8515, 0.66], ["Si", 0.0858, 0.7647, 0.5997], ["Y", 0.3019, 0.5752, 0.9471], ["O", 0.9017, 0.009, 0.0805], ["Si", 0.064, 0.7792, 0.2094], ["O", 0.2559, 0.481, 0.7886], ["N", 0.0895, 0.091, 0.7871], ["O", 0.5505, 0.5192, 0.7592], ["O", 0.1777, 0.1428, 0.5716], ["O", 0.7649, 0.2476, 0.9132], ["O", 0.4162, 0.3901, 0.6277], ["O", 0.1484, 0.8791, 0.1593], ["Y", 0.0864, 0.2843, 0.4977], ["O", 0.9739, 0.3191, 0.6439], ["O", 0.9786, 0.7323, 0.1063], ["O", 0.1107, 0.659, 0.2715], ["Y", 0.5462, 0.7151, 0.762], ["Y", 0.0243, 0.2975, 0.2022], ["Si", 0.8079, 0.6436, 0.8133], ["O", 0.5788, 0.3952, 0.057], ["O", 0.3545, 0.0821, 0.2802], ["O", 0.937, 0.0213, 0.6059], ["Y", 0.1892, 0.294, 0.9497], ["O", 0.9203, 0.4803, 0.2067], ["N", 0.8222, 0.2591, 0.2095], ["N", 0.7481, 0.9659, 0.302], ["O", 0.8001, 0.4818, 0.0153], ["Y", 0.3336, 0.9138, 0.1302]]}, "structure_after_r2scan": {"lattice_angstrom": [[11.519, 0.081, 0.048], [0.081, 11.461, -0.164], [0.048, -0.164, 11.66]], "sites_fractional": [["N", 0.7884, 0.7161, 0.6916], ["O", 0.5464, 0.6846, 0.1914], ["Y", 0.0513, 0.4774, 0.7216], ["Y", 0.8159, 0.8427, 0.1429], ["Si", 0.2893, 0.3826, 0.6913], ["O", 0.0307, 0.3688, 0.881], ["O", 0.3818, 0.7165, 0.8541], ["Si", 0.6391, 0.6629, 0.2959], ["Si", 0.7029, 0.4885, 0.4478], ["O", 0.1929, 0.7161, 0.5253], ["Si", 0.6723, 0.1823, 0.8242], ["O", 0.6236, 0.4387, 0.5546], ["O", 0.1167, 0.6082, 0.92], ["Si", 0.8164, 0.2504, 0.3538], ["Si", 0.4104, 0.9857, 0.6239], ["Si", 0.5901, 0.9534, 0.9377], ["Y", 0.7777, 0.9249, 0.702], ["O", 0.4417, 0.2446, 0.4121], ["Si", 0.8671, 0.6589, 0.5831], ["O", 0.6047, 0.0971, 0.9139], ["O", 0.309, 0.0311, 0.7147], ["O", 0.7788, 0.6073, 0.4808], ["Y", 0.9756, 0.53, 0.031], ["Y", 0.9309, 0.2302, 0.789], ["O", 0.1177, 0.8905, 0.6578], ["O", 0.7423, 0.9026, 0.5169], ["O", 0.0696, 0.1858, 0.0567], ["Si", 0.4115, 0.6475, 0.1936], ["O", 0.701, 0.1799, 0.4048], ["O", 0.9582, 0.7687, 0.5378], ["O", 0.3375, 0.7208, 0.1033], ["O", 0.3586, 0.6237, 0.3204], ["O", 0.3494, 0.9712, 0.4967], ["O", 0.4068, 0.2937, 0.1882], ["Y", 0.7343, 0.4338, 0.1758], ["Y", 0.7541, 0.1249, 0.0736], ["Y", 0.9561, 0.5822, 0.353], ["O", 0.5998, 0.7665, 0.394], ["O", 0.2266, 0.2786, 0.3172], ["O", 0.9647, 0.5569, 0.5678], ["O", 0.3604, 0.3733, 0.9766], ["Si", 0.6476, 0.0771, 0.3099], ["O", 0.0686, 0.4311, 0.3616], ["O", 0.2508, 0.0125, 0.991], ["N", 0.6287, 0.5227, 0.3325], ["O", 0.3949, 0.5141, 0.1348], ["Y", 0.3692, 0.7424, 0.4753], ["Y", 0.5533, 0.2347, 0.5598], ["O", 0.9352, 0.936, 0.8105], ["O", 0.6046, 0.2832, 0.759], ["Y", 0.9095, 0.9702, 0.4261], ["O", 0.627, 0.8896, 0.8162], ["O", 0.3789, 0.8621, 0.3101], ["O", 0.0692, 0.6884, 0.7232], ["O", 0.1278, 0.8336, 0.8974], ["Si", 0.6591, 0.8957, 0.4064], ["Si", 0.4088, 0.9858, 0.3703], ["N", 0.2669, 0.2601, 0.7611], ["Si", 0.0238, 0.9865, 0.7149], ["O", 0.4595, 0.9221, 0.9722], ["N", 0.5516, 0.003, 0.3939], ["Y", 0.0621, 0.9986, 0.0002], ["O", 0.9374, 0.1851, 0.3934], ["O", 0.9738, 0.8386, 0.3027], ["O", 0.9173, 0.7027, 0.8919], ["O", 0.8471, 0.5093, 0.7894], ["O", 0.1946, 0.41, 0.5918], ["O", 0.4737, 0.6209, 0.5819], ["O", 0.6064, 0.1277, 0.1931], ["O", 0.5159, 0.0726, 0.63], ["Si", 0.2092, 0.1416, 0.7008], ["Y", 0.6768, 0.4419, 0.8839], ["Si", 0.4423, 0.3819, 0.0869], ["Y", 0.2205, 0.4844, 0.2685], ["O", 0.6864, 0.6499, 0.8854], ["O", 0.7602, 0.115, 0.7367], ["Si", 0.3588, 0.2284, 0.3036], ["Y", 0.3056, 0.8942, 0.8493], ["O", 0.7991, 0.383, 0.4175], ["Si", 0.5114, 0.4971, 0.6307], ["O", 0.7677, 0.688, 0.249], ["Si", 0.0561, 0.7208, 0.8629], ["O", 0.6823, 0.9317, 0.0378], ["O", 0.139, 0.4238, 0.1064], ["O", 0.4331, 0.851, 0.6563], ["Si", 0.0884, 0.7618, 0.6037], ["Y", 0.3065, 0.5766, 0.9427], ["O", 0.8971, 0.0031, 0.0904], ["Si", 0.0634, 0.7769, 0.2073], ["O", 0.2651, 0.4908, 0.7807], ["N", 0.0921, 0.0982, 0.7838], ["O", 0.5475, 0.5219, 0.761], ["O", 0.18, 0.1449, 0.5667], ["O", 0.7642, 0.2494, 0.9138], ["O", 0.4205, 0.3885, 0.6241], ["O", 0.145, 0.8782, 0.1575], ["Y", 0.0879, 0.2876, 0.4936], ["O", 0.9776, 0.3171, 0.6449], ["O", 0.9765, 0.7281, 0.1067], ["O", 0.1138, 0.6565, 0.265], ["Y", 0.544, 0.7184, 0.7624], ["Y", 0.0219, 0.297, 0.2029], ["Si", 0.808, 0.6452, 0.8155], ["O", 0.5782, 0.39, 0.0565], ["O", 0.3547, 0.0818, 0.2807], ["O", 0.9388, 0.0167, 0.6078], ["Y", 0.1883, 0.284, 0.9489], ["O", 0.9203, 0.4775, 0.2037], ["N", 0.8201, 0.2573, 0.211], ["N", 0.7466, 0.9599, 0.304], ["O", 0.7969, 0.4845, 0.017], ["Y", 0.3298, 0.9174, 0.1279]]}, "run_times": ["r²SCAN and HSE06 on the channel's crystal in our DFT code (8 atoms): 8 s on 16 vCPUs (Intel Xeon).", "melt, quench and vibrations of the glass with PET-MAD, 6 runs (112 atoms): 2,660 to 3,033 s each on 4 vCPUs (AMD EPYC).", "r²SCAN relaxation of the glass in our DFT code, 6 runs (112 atoms): 192 to 630 s each on 16 vCPUs (AMD EPYC, Intel Xeon).", "levels of the glass in our DFT code, once with HSE06 and twice with dielectric-dependent PBE0, 6 runs (112 atoms): 183 to 418 s each on 16 vCPUs (AMD EPYC, Intel Xeon).", "melt and quench of the insulator on the channel with PET-MAD, 10 runs (281 atoms): 940 to 2,729 s each on 16 vCPUs (AMD EPYC, Intel Xeon).", "r²SCAN relaxation of the stack in our DFT code, 10 runs (377 atoms): 200 to 471 s each on 16 vCPUs (AMD EPYC, Intel Xeon)."]}